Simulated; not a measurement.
{"formula": "ZrPdAu", "space_group": "I4mm", "property": "orbital make-up of the electronic states", "method": {"name": "r²SCAN, with Löwdin's projections of the states", "program": "our DFT code", "known_error": "In our tests on 61 crystals, our DFT code and VASP agreed within 0.05 eV on a centre and 1 point on a share nine times in ten, but another choice of orbitals often changes a share by 10 to 60% of itself, and typically moves a centre by 0.1 eV, or by 0.3 for an early metal's d and 0.7 for a metal's p."}, "notes": ["Our DFT code projects the states on free atoms' orbitals, made orthogonal by Löwdin's method, and our own script averages over energy, so counts and shares are approximate.", "A shell's centre is the mean energy of the middle 80% of its filled states, over all its element's atoms, and its marks are the means around their 10% and 90% points. Its count includes its share of the bonds, so a formally empty shell has one too.", "Energies are from the Fermi level, and states are counted down to −12 eV, or −17 for Zr 4d. A shell may have gaps between its marks, so its centre is a mean and needn't be a level. Weight in a distant band can pull a mark far out, and the centre too.", "Densities of states are of both spins, and are converged to about 5%, except beside narrow peaks and in dips. Those at the Fermi level are averaged over about 0.1 eV, so beside a steep edge they take in its tail.", "The rest of the states lies in shells that aren't named, such as most elements' outer s, or in no orbital, as between the atoms. Most metals' empty p shells aren't projected on, so their neighbours' counts and shares take in part of that weight.", "These states are calculated without spin–orbit coupling, which would split Au 5d."], "structure": {"cell": {"a": 3.52, "c": 8.672}, "sites": [["Zr", "2a", 0, 0, 0], ["Pd", "2a", 0, 0, 0.3396], ["Au", "2a", 0, 0, 0.6681]], "relaxed_in": "r²SCAN", "starting_structure": "a calculated one from the Open Quantum Materials Database"}, "values": {"filled_shells": {"Zr 4d": {"electrons_per_atom": 3.0, "centre_eV": -2.86, "lower_mark_eV": -6.0, "upper_mark_eV": -0.5}, "Pd 4d": {"electrons_per_atom": 9.3, "centre_eV": -3.31, "lower_mark_eV": -5.4, "upper_mark_eV": -2.2}, "Au 5d": {"electrons_per_atom": 9.5, "centre_eV": -5.3, "lower_mark_eV": -6.1, "upper_mark_eV": -3.1}}, "states_at_the_fermi_level_per_eV_per_atom": 0.38, "mean_states_per_eV_per_atom_in_ranges_from_the_fermi_level": {"−1.5 to 0 eV": 0.47, "−0.3 to 0 eV": 0.37, "0 to 0.3 eV": 0.41, "0 to 1.5 eV": 0.53}, "shares_at_the_fermi_level_percent": {"Zr 4d": 56, "Pd 4d": 9, "Au 5d": 4, "the rest": 31}, "states_at_the_fermi_level_per_eV_per_atom_of_its_element": {"Zr 4d": 0.64, "Pd 4d": 0.1, "Au 5d": 0.044}}, "ground_state": {"method": "r²SCAN", "program": "our DFT code", "energy_above_hull_meV_per_atom": 0, "magnetic_order": "none"}, "notes_on_the_results": {"notes": ["Within 1.5 eV of the Fermi level the density of states, per eV and atom and averaged over about 0.1 eV, is highest (0.99) at the upper end of that range. Within 1.5 eV of the Fermi level it is lowest (0.29) at −0.55 eV."]}, "run_times": {"this_property": ["Our DFT code, r²SCAN single point with density of states (3 atoms, 11×11×11 k-mesh, 20×20×20 k-mesh for the density of states): 38 s on 4 vCPUs (AMD EPYC)."]}}